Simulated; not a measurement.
{"formula": "SnSe", "space_group": "Pnma", "property": "point defect", "of": {"defect": "Sb on Sn's site"}, "method": {"name": "HSE06 supercell at one k-point, with the atoms relaxed from where r²SCAN+rVV10 left them after a search in PBEsol, and corrected for its size, with r²SCAN+rVV10's changes of energy in a larger supercell of 96 atoms", "program": "VASP 6.6.1, with our DFT code for the band gap and the permittivities, and pydefect 0.10.1 for the correction", "known_error": "Twenty donors' levels were 0.13 eV from measured ones on average, but the eight deeper than 0.1 eV were 0.3 off and the worst 1.2; those tests had no larger supercell and no relaxation in the hybrid."}, "notes": ["Charges from +1 to −1 were calculated, in a supercell of 48 atoms whose images lie 10.0 Å apart. There, at one mean-value k-point, away from Γ, VASP relaxed nine defect structures with PBEsol, and then, with r²SCAN+rVV10, the best at each charge that the defect held. A relaxation stops, often at its first step in the second functional, once it is predicted to gain under 4 meV more in the first or 8 meV in the second, and that gain is counted. One that runs out of steps may have up to 50 meV left. The size correction (after Kumagai and Oba) uses a static permittivity of 26 to 37 by axis.", "A DX centre isn't ruled out, since the search has missed that deep state of charge −1 in other such donors. Only the nearest neighbours are listed, so longer bonds may be left out.", "A shallow level's depth isn't the hybrid's own, since the model takes its mass and permittivity from the study in r²SCAN."], "caution": "The crystal's structure or ground state is in some doubt; see the notes after the results.", "values": {"host_band_gap_eV": 1.04, "stable_charges": [1, 0], "further_charges_may_be_stable": true, "transition_levels": [{"charges": "+1/0", "above_valence_band_eV": 1.04, "below_conduction_band_eV": 0.0, "kind": "shallow donor"}]}, "structure": {"cell": {"a": 11.528, "b": 4.121, "c": 4.577}, "sites": [["Sn", "4c", 0.1179, 0.25, 0.1162], ["Se", "4c", 0.3536, 0.25, 0.0145]], "relaxed_in": "r²SCAN+rVV10", "starting_structure": "a calculated one from the Materials Project"}, "ground_state": {"method": "r²SCAN+rVV10", "program": "our DFT code", "energy_above_hull_meV_per_atom": 0, "magnetic_order": "none"}, "notes_on_the_results": {"notes": ["VASP then relaxed the perfect cell and three of the defect's structures in HSE06, on the same lattice but without dispersion forces. The perfect cell's atoms moved by up to 0.02 Å, which gained 0.01 eV, and the defect's structures were given the same moves beforehand. The valence-band top is the perfect cell's highest level, moved by r²SCAN's step from its k-point to the true top, and the gap of 1.0 eV is HSE06's by our DFT code. These values leave out spin–orbit coupling, which narrows the ground state's gap by 0.03 eV.", "With r²SCAN+rVV10, VASP also relaxed the states that are stable or nearly so in a larger supercell, of 96 atoms whose images lie 14.7 Å apart, and corrected them likewise. That changed their energies by +0.01 eV at +1, +0.22 eV at 0 and +0.30 eV at −1. HSE06 wasn't run in that cell, and its energies at those charges are given the same changes.", "As the Fermi level rises through the gap, the defect's charge goes from +1 to 0. (+1/0) is shallow: no deeper state of its electron was found, and a hydrogen-like model with a calculated band mass of 0.24 free-electron masses binds it by under 0.01 eV. No negative state was found to be stable in the gap (though the crossing (+1/−1) lies only 0.17 eV inside the conduction band).", "Counting from the valence-band top, the study from r²SCAN+rVV10's energies, in the same gap, has (+1/0) shallow, under 0.01 eV from the conduction-band bottom by a hydrogen-like model.", "At a charge of +1, it has 3 Se at 2.61 Å, where Sn had 3 Se at 2.76 Å.", "The defect's own relaxation in HSE06 gained 0.01 eV at +1, 0.01 eV at 0 and 0.01 eV at −1.", "The remaining notes are on the crystal's structure and ground state.", "At its size, the gap in r²SCAN+rVV10 is typically 20 to 40% too narrow, by our tests, and can be under half the real one."]}, "run_times": {"this_property": ["Our DFT code, r²SCAN single point, 2 runs (8 atoms): 13 s (192 k-points) and 19 s (48 k-points) on 4 vCPUs.", "Our DFT code, r²SCAN single point with band energies, 4 runs (8 atoms): from 7 s (96 k-points, bands at 4 k-points) to 11 s (48 k-points, bands at 50 k-points) on 4 vCPUs, summing to 35 s.", "Our DFT code, HSE06 single point with band energies (8 atoms, 72 k-points, bands at 7 k-points): 93 s on 16 vCPUs (AMD EPYC).", "Our DFT code, r²SCAN DFPT Γ-point phonons, permittivity and Born charges with their ground state (8 atoms, 100 k-points, 440-point k-mesh for the density and further k-points of its own for the field's response): 1.7 min on 16 vCPUs (AMD EPYC).", "pydefect, finite-size charge corrections, 13 runs: 2 s each on 4 vCPUs, summing to 26 s.", "Its runs, timed or not, include those on the perfect crystal, and the semilocal search for the defect's structures."]}}